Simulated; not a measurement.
{"formula": "Y4Fe3C5", "space_group": "C2/m", "property": "relaxed structure and formation energy", "method": {"name": "r²SCAN", "program": "dft", "known_error": "On magnetic metals in our tests, it missed measured formation enthalpies by 0.08 eV per atom and volumes by 2% on average. Its competing phases and elements may have used any of our builds. Put on one zero, their energies agreed within 0.13 meV per atom in nine of ten, but about one magnetic run in fifty ended in another state."}, "notes": ["A learned potential took the relaxation's first steps, and DFT finished it. No distortion of lower symmetry was looked for, except any that an order of spins or orbitals brings, so the crystal may be unstable against one.", "The hull is built from a list of measured and predicted phases of these elements, in the same method. Most of those were relaxed by a learned potential and then loosely by DFT, which in a few left the potential's cell as it was.", "In our tests the cohesive energies of 22 transition metals missed by 0.4 eV per atom on average, and a compound carries its elements' errors in proportion.", "The states at the Fermi level are averaged over about 0.1 eV.", "A label such as Y1 counts that element's sites, in the structure's order.", "The formation energy is relative to hcp Y (ferromagnetic in r²SCAN, unlike the real metal; the moments lower that metal by about 40 meV per Y atom), ferromagnetic bcc Fe and graphite.", "Our list of phases has no other structure of this formula, so none was compared.", "r²SCAN puts the magnetic metals Cr, Fe and Co too low in energy beside many of their compounds, so one that has been made can seem unstable, most of all where that element is among its competing phases. In our tests, the formation energies of CoSb, Co₂P, Zr₂Co, HfCo₂, FeGe, FeSi and Cr₃Si lay about 0.1 to 0.2 eV per atom above measured ones, but those of Pt's alloys with Cr or Fe (CrPt₃, FePt, FePt₃ and Fe₃Pt) lay about as far below.", "r²SCAN can give a metal moments that are too large, or that the real one lacks, and can choose the wrong order."], "values": {"formation_energy_eV_per_atom": -0.263, "energy_above_hull_meV_per_atom": 95, "cohesive_energy_eV_per_atom": 5.98, "band_gap_eV": 0.0, "states_at_fermi_level_per_eV_per_atom": 0.34, "unenhanced_sommerfeld_coefficient_mJ_per_K2_per_mol_of_atoms": 0.81, "density_g_per_cm3": 5.31, "volume_Å3_per_atom": 15.19, "magnetic_order": "antiferromagnetic", "kind_of_order_is_decided_in_this_method": true, "net_moment_μB_per_formula_unit": 0.0, "dimensions_of_bonding": 3, "is_polar": false, "nearest_neighbours_Å": {"C–C": 1.35, "Fe–C": 1.82, "Y–C": 2.38}, "neighbours": {"Y1": "5 C (1 at 2.38, 2 at 2.61 and 2 at 2.86 Å), 2 Fe at 2.87 Å and 9 Y at 3.51 to 3.76 Å [2 more C at 3.26 Å]", "Y2": "5 C (2 at 2.53, 1 at 2.56 and 2 at 2.65 Å), 6 Fe at 3.03 to 3.25 Å and 8 Y at 3.69 to 3.77 Å", "Fe1": "2 C at 1.86 Å (180° apart), 4 Fe at 2.63 Å and 4 Y at 3.17 Å", "Fe2": "2 C at 1.82 and 1.85 Å (175° apart), 2 Fe at 2.63 Å and 6 Y at 2.87 to 3.25 Å", "C1": "4 Fe (2 at 1.85 and 2 at 1.86 Å) and 2 Y at 2.56 Å", "C2": "1 C at 1.35 Å and 5 Y (1 at 2.38, 2 at 2.61 and 2 at 2.65 Å)", "C3": "1 C at 1.35 Å, 1 Fe at 1.82 Å (C–C–Fe 160°) and 4 Y (2 at 2.53 and 2 at 2.86 Å)"}, "lowest_mixture_of_other_formulas": [{"formula": "Y12Fe5C15", "space_group": "P-62m", "share_of_atoms": 0.889, "formation_energy_eV_per_atom": -0.403, "structure_is_from": "Alexandria"}, {"formula": "Fe", "share_of_atoms": 0.111}], "energy_above_that_mixture_meV_per_atom": 95}, "structure": {"cell": {"a": 11.281, "b": 3.723, "c": 9.527, "beta": 114.4}, "sites": [["Y", "4i", 0.1076, 0, 0.4027], ["Y", "4i", 0.2549, 0, 0.8303], ["Fe", "2a", 0, 0, 0], ["Fe", "4i", 0.4559, 0, 0.1671], ["C", "2b", 0, 0.5, 0], ["C", "4i", 0.3131, 0, 0.3874], ["C", "4i", 0.3969, 0, 0.3186]], "relaxed_in": "r²SCAN", "before_relaxation": {"source": "a calculated one from the Alexandria database", "space_group": "C2/m", "cell": {"a": 11.188, "b": 3.736, "c": 9.534, "beta": 114.35}, "sites": [["Y", "4i", 0.1054, 0, 0.397], ["Y", "4i", 0.2543, 0, 0.8317], ["Fe", "2a", 0, 0, 0], ["Fe", "4i", 0.4574, 0, 0.1655], ["C", "2b", 0, 0.5, 0], ["C", "4i", 0.3163, 0, 0.3892], ["C", "4i", 0.3984, 0, 0.3163]]}}, "notes_on_the_results": {"notes": ["Through its 5 C, Y1 shares edges with 6 Y, and corners with 6 Y (Y–C–Y 94 to 176°). Through its 5 C, Y2 shares edges with 4 Y, and corners with 7 Y (Y–C–Y 94 to 180°). That count leaves out Fe."]}, "run_times": {"relaxation_and_ground_state": ["The learned potential PET-OMat, first guess at the structure, which DFT may not use (12 atoms): 9 s on 4 vCPUs (AMD EPYC).", "r²SCAN single point, 2 runs (12 atoms): 13 s (200 k-points, light settings) and 17 s (54 k-points, spin-polarised) on 4 vCPUs (AMD EPYC).", "r²SCAN single point, 22 runs (spin-polarised): from 11 s (12 atoms, 180 k-points, light settings) to 58 s (24 atoms, 300 k-points) on 16 vCPUs, summing to 8.9 min.", "r²SCAN relaxation, 3 runs (spin-polarised): from 26 s (12 atoms, 240 k-points, 7 steps) to 49 s (24 atoms, 120 k-points, 8 steps) on 16 vCPUs, summing to 2.0 min.", "r²SCAN single point (12 atoms, 180 k-points, spin-polarised, light settings): 17 s on 16 vCPUs (AMD EPYC).", "r²SCAN single point with band energies (24 atoms, 300 k-points, bands at 204 k-points, spin-polarised): 80 s on 16 vCPUs (AMD EPYC).", "Together these used 3.4 vCPU-hours."]}}